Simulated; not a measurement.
{"material": "amorphous Hf₀.₆Zr₀.₄O₂ on GaN", "family": "amorphous insulators on GaN and silicon carbide", "design": {"channel": "GaN", "host": "Hf", "guest": "Zr", "share": 0.4, "nitrogen": 0}, "what": "band alignment of amorphous Hf₀.₆Zr₀.₄O₂ on GaN(0001)", "method": "The line-up is the mean of 10 stacks in r²SCAN, and the insulator's edges are the median of 6 vibrating cells in dielectric-dependent PBE0. All were quenched with the learned potential PET-MAD. The channel's edges are HSE06's, with spin–orbit coupling. The code is our DFT code, but for the channel's lattice and spin–orbit shift and the permittivity, which are VASP's. The interfaces are abrupt, with no interlayer. A stack has a gap if r²SCAN gives it over 0.3 eV at its one k-point. The others are averaged in, and the barriers are unsound if they are the majority. The optical permittivity is from r²SCAN in VASP.", "check_against_measurements": {"summary": "Barriers for holes were compared with 18 photoemission values from three groups, mostly of simple oxides on GaN. A change of insulator within one group's values was 0.63 eV off, against 1.03 eV for predicting no change, but among the metal oxides alone it was hardly better than predicting no change. Barriers for electrons failed the same check (1.6 eV off, no better than no change), and oxynitrides, the interface's own dipole and the other properties are unchecked.", "properties": {"barrier for holes": {"bar": "missed, with an error in a change of 0.63 eV, where 0.5 was allowed and predicting no change gives 1.03", "least_change_taken_as_resolved": "0.65 eV"}}, "failed": {"barrier for electrons": "an error in a change of 1.63 eV, against a bar of 0.50 and 1.60 for predicting no change"}}, "known_limit": "Against 12 measured cases on GaN and SiC, ten of this method's conduction edges were within about 0.8 eV, as often high as low. MgO's was about 3 eV too low, and that of an oxide of Al and Ti 1.5 eV too high. So a change in the barrier for electrons between insulators was no better than predicting none.", "caveats": ["By our own rule, a cell is partly crystallised if its cations' strongest Bragg peak is over half a perfect crystal's. Glassy ones have 0.15 to 0.4 of it, and some lie between.", "The hybrid's gaps of these glasses can miss those of real films by about 2 eV either way. Silica's is 9.9 eV against a measured 8.9 (Afanas'ev and Stesmans, 2000), and MgO's barriers on GaN are 2.3 eV for holes and 0.1 for electrons, against a measured 1.2 and 2.8 (Supardan and colleagues, 2019)."], "against_photoemission": "This very pair wasn't compared. In the check's HfO₂ on GaN, the barrier for holes is 0.31 eV above the median of 2 series of measurements (whose values span 1.3 eV). This design may miss by another amount.", "percent_of_stacks_with_a_gap": 100.0, "channel_gap_ev": 3.154, "values": {"electron_barrier_ev": 1.455, "hole_barrier_ev": 1.188, "insulator_gap_ev": 5.797, "density_g_cm3": 7.466, "optical_permittivity": 4.256}, "standard_errors_of_sampling": {"electron_barrier_ev": 0.137, "hole_barrier_ev": 0.088, "insulator_gap_ev": 0.108, "density_g_cm3": 0.045, "optical_permittivity": 0.032}, "partly_crystallised_but_counted_with_the_rest": {"stacks": "0 of 10", "cells_of_the_glass": "0 of 6"}, "definitions": "The barrier for holes is the channel's valence edge less the insulator's, and that for electrons is the insulator's conduction edge less the channel's. By our own rule, the glass's valence edge passes over one filled level for every 20 anions, which in oxides usually puts it 0.2 to 0.7 eV under the highest, and with nitrogen can put it further. Its conduction edge passes over up to as many empty levels that are spread over fewer than ten atoms.", "run_times": ["r²SCAN and HSE06 on the channel's crystal in our DFT code (4 atoms): 11 s on 16 vCPUs (Intel Xeon).", "melt, quench and vibrations of the glass with PET-MAD, 6 runs (99 atoms): 1,323 to 3,395 s each on 4 vCPUs (AMD EPYC, Intel Xeon).", "r²SCAN relaxation of the glass in our DFT code, 6 runs (99 atoms): 97 to 280 s each on 16 vCPUs (AMD EPYC, Intel Xeon).", "levels of the glass in our DFT code, once with HSE06 and twice with dielectric-dependent PBE0, 6 runs (99 atoms): 339 to 911 s each on 16 vCPUs (AMD EPYC, Intel Xeon).", "melt and quench of the insulator on the channel with PET-MAD, 10 runs (282 atoms): 814 to 1,412 s each on 16 vCPUs (AMD EPYC, Intel Xeon).", "r²SCAN relaxation of the stack in our DFT code, 10 runs (372 atoms): 387 to 1,200 s each on 16 vCPUs (AMD EPYC, Intel Xeon)."]}